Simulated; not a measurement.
{"formula": "YCd", "space_group": "Pm-3m", "property": "relaxed structure and formation energy", "method": {"name": "r²SCAN", "program": "dft", "known_error": "On alloys and other crystals with few anions or none in our tests, it missed measured formation enthalpies by 0.05 eV per atom and volumes by 1.5% on average. Its competing phases and elements may have used one too. Put on one zero, their energies agreed within 0.13 meV per atom in nine of ten, but about one magnetic run in fifty ended in another state."}, "notes": ["A learned potential took the relaxation's first steps, and DFT finished it. No distortion of lower symmetry was looked for, except any that an order of spins or orbitals brings, so the crystal may be unstable against one.", "The hull is built from a list of measured and predicted phases of these elements, in the same method. Most of those were relaxed by a learned potential and then loosely by DFT, which in a few left the potential's cell as it was.", "In our tests the cohesive energies of 22 transition metals missed by 0.4 eV per atom on average, and a compound carries its elements' errors in proportion.", "The states at the Fermi level are averaged over about 0.1 eV.", "The formation energy is relative to hcp Y (ferromagnetic in r²SCAN, unlike the real metal; the moments lower it by about 40 meV per atom) and hcp Cd.", "Our list of phases has no other structure of this formula, so none was compared."], "structure": {"cell": {"a": 3.737}, "sites": [["Y", "1a", 0, 0, 0], ["Cd", "1b", 0.5, 0.5, 0.5]], "relaxed_in": "r²SCAN", "before_relaxation": {"source": "a measured one from the Crystallography Open Database", "space_group": "Pm-3m", "cell": {"a": 3.719}, "sites": [["Y", "1a", 0, 0, 0], ["Cd", "1b", 0.5, 0.5, 0.5]]}}, "values": {"formation_energy_eV_per_atom": -0.395, "energy_above_hull_meV_per_atom": 0, "cohesive_energy_eV_per_atom": 2.99, "band_gap_eV": 0.0, "states_at_fermi_level_per_eV_per_atom": 0.82, "unenhanced_sommerfeld_coefficient_mJ_per_K2_per_mol_of_atoms": 1.94, "density_g_per_cm3": 6.4, "volume_Å3_per_atom": 26.1, "magnetic_order": "none", "dimensions_of_bonding": 3, "is_polar": false, "nearest_neighbours_Å": {"Y–Cd": 3.24}, "neighbours": {"Y": "8 Cd at 3.24 Å and 6 Y at 3.74 Å", "Cd": "8 Y at 3.24 Å and 6 Cd at 3.74 Å"}, "lowest_mixture_of_other_formulas": [{"formula": "YCd2", "space_group": "P6/mmm", "share_of_atoms": 0.5, "formation_energy_eV_per_atom": -0.384, "structure_is_from": "the Materials Project"}, {"formula": "Y2Cd", "space_group": "Pnma", "share_of_atoms": 0.5, "formation_energy_eV_per_atom": -0.28, "structure_is_from": "OQMD"}], "energy_above_that_mixture_meV_per_atom": -63}, "measured": ["Measured at an unlisted temperature: a = 3.719 Å (Monatshefte für Chemie 94, 851, 1963; COD 1524798). The relaxed volume is 1.5% larger.", "Measured: volume 25.72 Å³/atom (diffraction)."], "notes_on_the_results": {"notes": ["The relaxed crystal is itself among the listed phases, one from the Materials Project, and the Materials Project or the COD lists a sample in its space group.", "No lower state came from starting with parallel or opposed spins."]}, "run_times": {"relaxation_and_ground_state": ["r²SCAN single point, 9 runs: from 4 s (2 atoms, 11×11×11 k-mesh, light settings) to 11 s (4 atoms, 512 k-points, spin-polarised, light settings) on 4 vCPUs, summing to 59 s.", "r²SCAN relaxation, 2 runs (2 atoms, 2 steps): 7 s (2,048 k-points) and 8 s (4,394 k-points) on 4 vCPUs (AMD EPYC).", "r²SCAN single point with band energies (2 atoms, 864 k-points, bands at 146 k-points): 8 s on 4 vCPUs (Intel Xeon).", "Together these used 5.5 vCPU-minutes."]}}